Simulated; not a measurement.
{"formula": "FrRbAs3", "space_group": "Fmmm", "property": "relaxed structure and formation energy", "method": {"name": "r²SCAN+rVV10", "program": "dft", "known_error": "On compounds with a large volume per atom in our tests, it missed measured formation enthalpies by 0.06 eV per atom and volumes by 1.7% on average."}, "notes": ["A learned potential took the relaxation's first steps, and DFT finished it. No distortion of lower symmetry was looked for, except any that an order of spins or orbitals brings, so the crystal may be unstable against one.", "The values with spin–orbit coupling rest on a further run, with no atom moved. All the others leave it out.", "The hull is built from a list of measured and predicted phases of these elements, in the same method. Most of those were relaxed by a learned potential and then loosely by DFT, which in a few left the potential's cell as it was.", "A label such as As1 counts that element's sites, in the structure's order.", "Our list of phases has no other structure of this formula, so none was compared.", "Nearly all the compounds of Fr from which the hull is built are copies of like elements' compounds, so a missing competing phase is likelier than usual.", "Francium has no stable isotope, so this crystal is radioactive."], "caution": "Some of these results are doubtful; see the notes after them.", "structure": {"cell": {"a": 8.967, "b": 10.33, "c": 16.293}, "sites": [["Fr", "8f", 0.25, 0.25, 0.25], ["Rb", "8h", 0, 0.2402, 0], ["As", "8i", 0, 0, 0.3545], ["As", "16n", 0.2316, 0, 0.4268]], "relaxed_in": "r²SCAN+rVV10", "before_relaxation": {"source": "a guess, made by putting other elements into another crystal's structure, with its cell estimated from like compounds, by learned potentials and a fit to DFT's volumes", "space_group": "Fmmm", "cell": {"a": 9.297, "b": 10.313, "c": 16.266}, "sites": [["Fr", "8f", 0.25, 0.25, 0.25], ["Rb", "8h", 0, 0.2366, 0], ["As", "8i", 0, 0, 0.352], ["As", "16n", 0.2249, 0, 0.426]]}}, "values": {"formation_energy_eV_per_atom": -0.536, "energy_above_hull_meV_per_atom": 1, "band_gap_eV": 0.55, "gap_is_direct": false, "least_direct_gap_eV": 0.64, "density_g_per_cm3": 4.69, "volume_Å3_per_atom": 37.73, "magnetic_order": "none", "formation_energy_with_spin_orbit_eV_per_atom": -0.539, "band_gap_with_spin_orbit_eV": 0.55, "least_direct_gap_with_spin_orbit_eV": 0.64, "dimensions_of_bonding": 3, "is_polar": false, "nearest_neighbours_Å": {"As–As": 2.39, "Rb–As": 3.58, "Fr–As": 3.82}, "neighbours": {"Fr": "8 As (4 at 3.82 and 4 at 3.87 Å)", "Rb": "10 As (2 at 3.58, 4 at 3.60 and 4 at 3.66 Å)", "As1": "2 As at 2.39 Å (121° apart), 2 Rb at 3.58 Å and 4 Fr at 3.82 Å", "As2": "2 As at 2.39 Å (120° apart), 4 Rb (2 at 3.60 and 2 at 3.66 Å) and 2 Fr at 3.87 Å"}, "lowest_mixture_of_other_formulas": [{"formula": "Fr2As3", "space_group": "Fmmm", "share_of_atoms": 0.5, "formation_energy_eV_per_atom": -0.536, "structure_is_by_analogy": true}, {"formula": "Rb2As3", "space_group": "Fmmm", "share_of_atoms": 0.5, "formation_energy_eV_per_atom": -0.538, "structure_is_from": "the Materials Project"}], "energy_above_that_mixture_meV_per_atom": 1}, "notes_on_the_results": {"notes": ["With a gap as narrow as this crystal's, r²SCAN+rVV10 can put the wrong valley lowest, as it does in Ge.", "The formation energy is relative to bcc Fr (a calculated form, as the solid has never been made), bcc Rb and grey As.", "The relaxed crystal is itself among the listed phases, one built by analogy with a form of CsRbAs₃.", "No moments survive from a start with parallel spins.", "The band gap is indirect, from the zone-boundary point k = (0, 1, 0) to a point near k = (0.7, 0, 1). At their nearest, the two edges' k-points lie 0.21 Å⁻¹ apart. The least direct gap lies at a point near k = (0.18, 1, 0). Here k is in the reciprocal axes of the conventional cell.", "At its size, the gap in r²SCAN+rVV10 is typically 20 to 40% too narrow, by our tests, and can be under half the real one."]}, "run_times": {"relaxation_and_ground_state": ["The learned potential PET-MAD, first guess at the structure, which DFT may not use (10 atoms): 12 s on 4 vCPUs (AMD EPYC).", "r²SCAN+rVV10 single point, 2 runs (10 atoms, 32 k-points): 41 s and 87 s (spin-polarised) on 4 vCPUs (Intel Xeon).", "r²SCAN+rVV10 relaxation, 2 runs (10 atoms): 20 s (128 k-points, 2 steps) and 2.3 min (63 k-points, 8 steps) on 16 vCPUs.", "r²SCAN+rVV10 single point with band energies (10 atoms, 75 k-points, bands at 63 k-points): 33 s on 16 vCPUs (Intel Xeon).", "r²SCAN+rVV10 single point with band energies, 3 runs (10 atoms, 75 k-points): from 51 s (bands at 11 k-points) to 59 s (bands at 22 k-points) on 4 vCPUs (Intel Xeon), summing to 2.7 min.", "r²SCAN+rVV10+SOC single point with band energies (10 atoms, 32 k-points, bands at 9 k-points): 2.0 min on 16 vCPUs (Intel Xeon).", "Together these used 1.7 vCPU-hours."]}}